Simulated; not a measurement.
{"series": "Mn in the voids of amorphous alloys that are about half Co", "what_changes": "the other metal", "about": "These values are gathered from the members' own records, and the series may have further members that aren't given here. A pair of members is compared in the methods that have both. The methods disagree on it if two put it in opposite orders, each by more than any stated margin, and it's otherwise too close to tell if one is within that margin. Signs are counted likewise. A percentage is null where the mean size is within the margin. Agreement between methods doesn't show that they're right.", "quantities": [{"quantity": "the mean solution energy of an extra atom that was put into a void, against its element, in eV", "methods_and_checks": ["Plane-wave PAW DFT, on paths that a learned potential proposed, in cells of 100 to 120 atoms that learned potentials quenched. The other methods are single points on them, and PBEsol's and RPBE's are scaled to their own volumes. This missed its check. In 16 scored cases in glasses of metals alone, the main method's mean barrier was on average 48% from the measured activation energy of diffusion (Hahn et al., 1987; Dörner and Mehrer, 1991; Sharma et al., 1994; Faupel et al., 2003; Rigoni et al., 2024), and too low in all, where our mark was 20%. So these single hops' barriers and rates shouldn't be taken for those of long-range diffusion. Changes between guests in one glass were off by a mean of 0.18 eV, or 65% of their measured size, and 8 of the 8 over 0.3 eV had the right sign. Ag's mean barrier in CuZr was 32% over a doubtful measurement that we had set aside beforehand. No solution energy was checked. Sites differ, so in nitrides and carbides a case's mean solution energy has a standard error of about 0.24 eV (34% of its typical size), and its mean barrier one of 0.23 eV (18%). In other hosts those are 0.16 eV (26%) and 0.18 eV (16%)."], "members": [{"member": "amorphous Co₅₀Ti₅₀"}, {"member": "amorphous Co₅₀Zr₅₀"}, {"member": "amorphous Co₅₀Ta₅₀"}, {"member": "amorphous Co₅₅W₄₅"}]}, {"quantity": "the mean barrier of the lowest single hop that was found from where it came to rest, in eV", "methods_and_checks": ["Plane-wave PAW DFT, on paths that a learned potential proposed, in cells of 100 to 120 atoms that learned potentials quenched. The other methods are single points on them, and PBEsol's and RPBE's are scaled to their own volumes. This missed its check. In 16 scored cases in glasses of metals alone, the main method's mean barrier was on average 48% from the measured activation energy of diffusion (Hahn et al., 1987; Dörner and Mehrer, 1991; Sharma et al., 1994; Faupel et al., 2003; Rigoni et al., 2024), and too low in all, where our mark was 20%. So these single hops' barriers and rates shouldn't be taken for those of long-range diffusion. Changes between guests in one glass were off by a mean of 0.18 eV, or 65% of their measured size, and 8 of the 8 over 0.3 eV had the right sign. Ag's mean barrier in CuZr was 32% over a doubtful measurement that we had set aside beforehand. No solution energy was checked. Sites differ, so in nitrides and carbides a case's mean solution energy has a standard error of about 0.24 eV (34% of its typical size), and its mean barrier one of 0.23 eV (18%). In other hosts those are 0.16 eV (26%) and 0.18 eV (16%)."], "members": [{"member": "amorphous Co₅₀Ti₅₀"}, {"member": "amorphous Co₅₀Zr₅₀"}, {"member": "amorphous Co₅₀Ta₅₀"}, {"member": "amorphous Co₅₅W₄₅"}]}, {"quantity": "the mean energy at that hop's top, against the guest's element, in eV", "methods_and_checks": ["Plane-wave PAW DFT, on paths that a learned potential proposed, in cells of 100 to 120 atoms that learned potentials quenched. The other methods are single points on them, and PBEsol's and RPBE's are scaled to their own volumes. This missed its check. In 16 scored cases in glasses of metals alone, the main method's mean barrier was on average 48% from the measured activation energy of diffusion (Hahn et al., 1987; Dörner and Mehrer, 1991; Sharma et al., 1994; Faupel et al., 2003; Rigoni et al., 2024), and too low in all, where our mark was 20%. So these single hops' barriers and rates shouldn't be taken for those of long-range diffusion. Changes between guests in one glass were off by a mean of 0.18 eV, or 65% of their measured size, and 8 of the 8 over 0.3 eV had the right sign. Ag's mean barrier in CuZr was 32% over a doubtful measurement that we had set aside beforehand. No solution energy was checked. Sites differ, so in nitrides and carbides a case's mean solution energy has a standard error of about 0.24 eV (34% of its typical size), and its mean barrier one of 0.23 eV (18%). In other hosts those are 0.16 eV (26%) and 0.18 eV (16%)."], "members": [{"member": "amorphous Co₅₀Ti₅₀"}, {"member": "amorphous Co₅₀Zr₅₀"}, {"member": "amorphous Co₅₀Ta₅₀"}, {"member": "amorphous Co₅₅W₄₅"}]}]}